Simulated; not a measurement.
{"defect": "a vacancy of N", "passivant": "F", "place": "5.9 Å into the Al₀.₂₅Ga₀.₇₅N from interface 2, the N face, (000-1), of Al₀.₂₅Ga₀.₇₅N under Si₃N₄", "stack": "Si₃N₄ on the polar faces of Al₀.₂₅Ga₀.₇₅N", "series": ["the passivants of one N vacancy (at N63, a vacancy of N) in a stack of Si₃N₄ on the polar faces of Al₀.₂₅Ga₀.₇₅N, by the passivant", "F at the N vacancy of Al₀.₂₅Ga₀.₇₅N in a stack of Si₃N₄ on the polar faces of Al₀.₂₅Ga₀.₇₅N, by its depth at interface 1, the metal face, (0001), of Al₀.₂₅Ga₀.₇₅N under Si₃N₄"], "model": "The clean cell has 292 atoms and is 11.5 × 11.5 Å in the plane. It repeats 12 Å of Al₀.₂₅Ga₀.₇₅N and 11 Å of amorphous Si₃N₄, with no vacuum. In the plane the Al₀.₂₅Ga₀.₇₅N has r²SCAN's lattice constant of GaN (a = 3.184 Å). About a quarter of each plane's cations are Al, at random, but its band edges are an ordered alloy's. The film is one small network of about 3.0 g/cm³, which stands in for the glass. 10% of its atoms are H, which its band edges and permittivity leave out. Interface 1 has ten Ga–N and three Al–N bonds to the film. Interface 2 has seven N–Si bonds to the film, with three threefold N atoms left unbonded to it. Both faces' bonding was chosen by counting electrons, to fill every bond and to offset the crystal's polarisation. In r²SCAN the highest filled level, which lies mostly on N in the film, is 0.5 eV over the channel's valence edge. The cell has one twofold N atom, five fourfold N atoms and one fivefold Si atom. The cell has the bonds of a model of Si₃N₄ on the polar faces of GaN. That is one of 48 networks that were annealed by switching bonds under a model of springs, with 21 H atoms on chosen sorts of site. The learned potential PET-MAD relaxed the lowest, and r²SCAN chose among eight for a low energy, a clean gap, a small field in the channel and a usual density. The cell was aged until 47 anneals and pushes with PET-MAD proposed nothing that r²SCAN put 0.01 eV lower. r²SCAN then relaxed its atoms and its period. A real interface has many local structures, and this is only one.", "method": "Plane-wave PAW DFT in our DFT code, with waves that fade out about a cutoff of 510 eV and end at 561, the one k-point (¼, ¼, ¼) and 0.01 eV of Gaussian smearing. The meta-GGA r²SCAN and the screened hybrid HSE06 each relaxed all the atoms, at a fixed lattice. The learned potential PET-MAD, which knows no charge, relaxed 86 starts of the bare defect and 48 with the passivant, and proposed their forms. Rough neutral single points, and then the relaxed states' orbitals, suggested which charges could be stable with the Fermi level between about 0.0 and 4.0 eV on HSE06's scale below. No charge past ±4 was tried, nor past ±2 in a cell that differs from the clean one only by an O atom or an added H. r²SCAN relaxed the likeliest forms, and any that were built by rule, with the charge +3, +2, +1, 0, −1, −2, −3 or −4 when bare and +2, +1 or 0 with the passivant. In each charge that the bare defect or the passivated one held, it also relaxed any new form among the lowest two that another learned potential found from those forms and 32 or more distortions. For the bare and the passivated defect that search had two rounds, whose starts and forms are counted together, repeats included. The second had more and other distortions, and handed up to twice as many forms to r²SCAN. HSE06 relaxed the lowest of them, and further starts. Each charge's lowest state was then solved again with a free spin and a search for lower electronic states. A charge counts only if it stays at the defect, and its periodic images are removed by this study's own solution of Komsa and Pasquarello's model for layered dielectrics. The single points are only of the charges that HSE06 holds. So small a cell can't show a shallow level. A layer's band edges are calculated apart, in the same functional on a k-mesh, and lined up by the potential at its inner atoms. They are the bulk material's, and lack a thin layer's confinement, though a monolayer's are those of the lone sheet. A crystal's have r²SCAN's shift from spin–orbit coupling, which nothing else has, and a glass's lie in the tails of its bands. No energy has vibrations or temperature.", "known_errors": "Against 10 measured activation energies of H₂'s reaction with dangling bonds and of the H's loss, with zero-point terms, HSE06 was 0.35 eV off on average (16% of their size). That missed our marks, but beat predicting no change between like cases. The others' mean misses were: HISS 0.36 eV (17%), r²SCAN 0.39 eV (18%). At the Si and Ge of a channel, its barriers counted from H₂ in the gas were on average 0.33 eV too low (21%), and its energies to free an H atom 0.48 eV too high (18%). Some of the measured barriers count from H₂ dissolved in the oxide, which could move that first error by 0.1 eV (6%) either way. Those are all in Si, SiGe, SiC or SiO₂, and no other material's, passivant's or step's energy was checked. r²SCAN's anharmonic X–H stretches were on average 2.6% from 12 measured ones, some of them on free surfaces. That failed our check, as it did no better between like cases than predicting no change. Against 10 measured levels of dangling bonds at Si and SiC under SiO₂, HSE06 was 0.58 eV off on average (28% of the gap). That failed our check, as it did no better between like cases than predicting no change. On Si its +1/0 levels were on average 0.31 eV too low (28%), and its 0/−1 levels 0.13 eV too high (12%). On SiC those of a C adatom over a second-layer C, which may not be the measured centre, were 2.01 eV too high (62%). On the hollow site, which was tried afterwards, its +1/0 level was 0.43 eV too low (13%), and its 0/−1 level 0.92 eV too high (28%). Against 46 measured levels of main-group defects in bulk crystals, placed in the middle of such stacks' channels, HSE06 gave a value for 43, and was 0.13 eV off on average (7% of the gap). That missed our marks, but beat predicting no change between like cases. Against 24 measured levels of transition metals placed likewise, HSE06 was 0.18 eV off on average (13% of the gap). That passed our check. Against 9 measured levels in insulators, which are less surely assigned, HSE06 gave a value for 7, and was 0.54 eV off on average (8% of the insulator's calculated gap), mostly too low. That missed our marks, but beat predicting no change between like cases. Against 36 measured valence offsets at insulators, HSE06 was 0.73 eV off on average (36% of their size), mostly too low. That missed our marks, but beat predicting no change between like cases. HSE06's isotropic hyperfine couplings were a median of 22% from 9 measured ones. That missed our marks, but beat predicting no change between like cases. This stack's HSE06 barrier for holes from Al₀.₂₅Ga₀.₇₅N into amorphous Si₃N₄, at its (0001) face, is 0.83 eV (19% of the latter layer's calculated gap) under one laboratory's measurement. This stack's HSE06 barrier for electrons from Al₀.₂₅Ga₀.₇₅N into amorphous Si₃N₄, at its (0001) face, is 0.70 eV (94%) over one laboratory's measurement. At the nitride's K centre (a dangling bond on Si with three N behind it), HSE06 had the neutral's spin on that Si, as measured, at 6 of 6 sites, and the measured negative U at 2 of 6 sites (with no value at 1). The mean of its two levels was 1.22 eV too low (27% of the gap). This is no independent check. A 4×4 k-mesh moved r²SCAN's formation energies of seven defects by up to 0.03 eV (about 1%) in a stack on Si that is 12 Å wide, and a Si vacancy's by 0.18 eV (about 5%) in one of 11 Å. The search for forms had one round unless the method says two, and it can miss a lower one, above all in a glass. After one round, a harder search put some charge over 0.1 eV lower in r²SCAN in 18 of 70 random defects, by 0.55 eV on average (19% of those formation energies) and up to 1.3. After two, a third round did so in 8 of 50 others, by 0.47 eV on average (23% of those formation energies) and up to 1.0. A state with fewer than two unpaired electrons had our DFT code's light search for lower electronic states, and its standard one lowered none of 180 such states. In 139 defects, VASP's r²SCAN levels on the same structures differed by 0.02 eV on average (0.8% of the first layer's HSE06 gap). In 73 cases drawn at random, a wider search from another seed found a passivated form over 0.1 eV lower in r²SCAN for 21, by up to 3.44 eV (74% of its binding energy). In 69 cases, VASP's r²SCAN binding energy on the same structures differed by 0.03 eV on average (0.5%).", "notes": ["The lone interstitial: In HSE06's charge −1 it brings the new bonds Al50–F293, Al51–F293 and Al56–F293. Charge +3 and +2 is lower in part of the gap, with holes in a new bond between two of the stack's anions beside the F.", "In HSE06 the valence band of amorphous Si₃N₄ reaches into the gap of Al₀.₂₅Ga₀.₇₅N, to 0.40 eV, so a level or a Fermi level under that lies in that band.", "Bare: In charge −1 the atoms ended in different forms in HSE06 and r²SCAN, so part of their difference is one of structure."], "conventions": "Edges, levels and orbitals count from each functional's own valence edge of Al₀.₂₅Ga₀.₇₅N, where that layer comes nearest to the bare defect, though a lone interstitial inside that layer counts from the edge at its own place. A built-in field makes that edge vary with depth, which moves any energy that changes the charge. A binding energy is what it takes to remove the passivant, and a reaction energy is negative where passivation gives energy off. An energy at an edge or at mid-gap has the Fermi level there in Al₀.₂₅Ga₀.₇₅N, and each defect in its lowest held charge. Atoms keep their numbers in the clean stack, added ones follow those, and z runs across the layers. Each near atom is at its periodic image nearest the defect, so a bond may cross the cell's edge. An IAO charge is an atom's charge in our DFT code's intrinsic atomic orbitals.", "band_edges_eV": {"HSE06": {"Al₀.₂₅Ga₀.₇₅N": {"valence": 0.0, "conduction": 3.72}, "amorphous Si₃N₄": {"valence": 0.4, "conduction": 4.84}}, "HISS": {"Al₀.₂₅Ga₀.₇₅N": {"valence": 0.0, "conduction": 4.6}, "amorphous Si₃N₄": {"valence": 0.35, "conduction": 5.63}}, "TASK": {"Al₀.₂₅Ga₀.₇₅N": {"valence": 0.0, "conduction": 3.68}, "amorphous Si₃N₄": {"valence": 0.46, "conduction": 4.97}}, "r²SCAN": {"Al₀.₂₅Ga₀.₇₅N": {"valence": 0.0, "conduction": 2.9}, "amorphous Si₃N₄": {"valence": 0.49, "conduction": 4.05}}, "G₀W₀ from HSE06, in the bulk crystal, on HSE06's scale, with no like correction to the defect's levels": {"known_error": "G₀W₀'s edges aren't shown to be better than the hybrids'. It has no vertex terms or vibrations, its gap of Si is 1.41 eV, or 26% over the 1.12 measured at room temperature, and a start from r²SCAN made seven crystals' gaps 6 to 15% narrower.", "Al₀.₂₅Ga₀.₇₅N": {"valence": -0.83, "conduction": 3.66}}}, "binding_energy_eV": {"against a free F atom": {"with both in charge +1": {"HSE06": 4.54, "HISS": 4.76, "r²SCAN": 4.9}, "with both in charge 0": {"HSE06": 5.68, "HISS": 5.97, "r²SCAN": 5.94}, "at the valence edge": {"HSE06": 7.26, "HISS": 7.97, "r²SCAN": 7.02}, "at mid-gap": {"HSE06": 5.4, "HISS": 5.67, "r²SCAN": 5.57}, "at the conduction edge": {"HSE06": 5.54, "HISS": 5.39, "r²SCAN": 5.94}}, "against interstitial F, as found at one place 6.0 Å into the Al₀.₂₅Ga₀.₇₅N": {"at the valence edge, with that as the fluoride ion": {"HSE06": 8.0, "r²SCAN": 6.89}, "at mid-gap, with that as the fluoride ion": {"HSE06": 4.27, "r²SCAN": 3.99}, "at the conduction edge, with that as the fluoride ion": {"HSE06": 2.55, "r²SCAN": 2.91}, "at the valence edge, with that in its lowest charge, which in HSE06 is +3": {"HSE06": 3.48, "r²SCAN": 4.63}}}, "reaction_energy_at_mid-gap_eV": {"exchanging atoms with F₂ molecules": {"HSE06": -4.62, "HISS": -5.02, "r²SCAN": -4.71}, "from HF, giving off 1/2 H₂": {"HSE06": -1.72, "HISS": -1.98, "r²SCAN": -1.9}}, "effect on the gap of Al₀.₂₅Ga₀.₇₅N": {"bare, it has a deep level in the gap; with the passivant, it has a deep level in the gap": ["HSE06", "HISS", "TASK", "r²SCAN"]}, "lowest_held_charges_as_the_Fermi_level_rises_through_that_gap": {"bare": {"HSE06": ["+1", "0", "−1"], "HISS": ["+1", "0", "−1"], "TASK": ["+1", "0", "−1"], "r²SCAN": ["+1", "0"]}, "passivated": {"HSE06": ["+2", "0"], "HISS": ["+2", "0"], "TASK": ["+2", "0"], "r²SCAN": ["+2", "0"]}}, "charge_transition_levels_eV": {"bare": {"+1/0": {"HSE06": 3.38, "HISS": 3.92, "TASK": 2.98, "r²SCAN": 2.73}, "0/−1": {"HSE06": 3.58, "HISS": 4.01, "TASK": 3.37, "r²SCAN": 3.06}}, "passivated": {"+2/+1, which are never the lowest together in HSE06": {"HSE06": 2.72, "HISS": 3.21, "TASK": 2.53, "r²SCAN": 2.11}, "+2/0": {"HSE06": 2.48, "HISS": 2.96, "TASK": 2.22, "r²SCAN": 1.9}, "+1/0, which are never the lowest together in HSE06": {"HSE06": 2.25, "HISS": 2.71, "TASK": 1.91, "r²SCAN": 1.69}}}, "agreement_of_the_functionals": {"spread_of_the_binding_energy_at_mid-gap": "0.27 eV, or 5% of HSE06's binding energy", "all_give_the_reaction_with_the_elements_one_sign": true}, "bare_at_mid-gap_in_HSE06": [{"charge": "+1", "net_spin_moment_mu_B": 0, "atoms": [{"atom": "Al88", "bonds_angstrom": {"N62": 1.845, "N103": 1.855, "N70": 1.857}, "bond_angles_degrees": [111.4, 113.6, 114.6], "iao_charge": 0.98, "iao_charge_in_the_clean_stack": 1.08}, {"atom": "Al81", "bonds_angstrom": {"N96": 1.854, "N65": 1.857, "N66": 1.858}, "bond_angles_degrees": [111.9, 112.6, 115.7], "iao_charge": 0.98, "iao_charge_in_the_clean_stack": 1.08}, {"atom": "Ga48", "bonds_angstrom": {"N36": 1.939, "N44": 1.949, "N43": 1.955}, "bond_angles_degrees": [105.1, 108.6, 109.5], "iao_charge": 0.6, "iao_charge_in_the_clean_stack": 0.84}, {"atom": "Ga89", "bonds_angstrom": {"N75": 1.928, "N104": 1.936, "N73": 1.938}, "bond_angles_degrees": [108.2, 108.3, 110.9], "iao_charge": 0.65, "iao_charge_in_the_clean_stack": 0.85}], "distances_across_the_defect_angstrom": {"Ga48–Ga89": 3.04, "Al81–Ga48": 3.16, "Al88–Ga48": 3.22, "Al81–Ga89": 3.32, "Al88–Ga89": 3.32, "Al88–Al81": 3.47}, "largest_move_of_a_host_atom_angstrom": {"within 5 Å": 0.16, "beyond": 0.06}, "localised_orbitals": [{"eV": 3.86, "spin": "both", "filling": 0.0, "share_on_the_near_atoms": 0.71, "largest_shares": {"Ga89": 0.2, "Ga48": 0.14, "N104": 0.06, "Al88": 0.05}}, {"eV": 4.04, "spin": "both", "filling": 0.0, "share_on_the_near_atoms": 0.51, "largest_shares": {"Al88": 0.14, "Ga48": 0.07, "Ga89": 0.06, "Al81": 0.04}}, {"eV": 4.13, "spin": "both", "filling": 0.0, "share_on_the_near_atoms": 0.66, "largest_shares": {"Al81": 0.16, "Ga48": 0.1, "Al88": 0.08, "Ga89": 0.07}}], "included_correction_for_periodic_images_eV": 0.11}], "passivated_in_HSE06": [{"charge": "+2", "net_spin_moment_mu_B": 0, "atoms": [{"atom": "F293", "bonds_angstrom": {"Al88": 1.976, "Al81": 1.999}, "bond_angles_degrees": [122.4], "iao_charge": -0.46}], "new_bonds_angstrom": {"Al81–F293": 2.0, "Al88–F293": 1.98}, "largest_move_of_a_host_atom_angstrom": {"within 5 Å": 0.4, "beyond": 0.1}, "included_correction_for_periodic_images_eV": 0.45, "near_atoms_angstrom": {"F293": [-0.47, 0.46, -0.37], "Al88": [-1.1, -1.32, 0.2], "Al81": [1.32, 1.18, 0.16], "N62": [0.21, -2.41, -0.47], "N65": [2.43, -0.11, -0.55], "N96": [1.13, 1.15, 1.99], "N103": [-1.07, -1.15, 2.03], "Ga78": [2.0, -1.91, 0.15], "Ga108": [-0.62, 0.66, 2.66], "Ga48": [-0.61, 0.69, -2.76], "Ga89": [-2.22, 2.2, 0.27], "N70": [-2.8, -1.62, -0.49], "N66": [1.57, 2.9, -0.49], "N36": [1.16, 1.18, -3.01], "Ga47": [0.23, -2.43, -2.43], "N43": [-1.1, -1.1, -3.09], "N104": [-1.97, 1.97, 2.1]}}, {"charge": "+1", "net_spin_moment_mu_B": 1, "atoms": [{"atom": "F293", "bonds_angstrom": {"Al88": 1.842, "Al81": 1.861}, "bond_angles_degrees": [142.0], "iao_charge": -0.46}], "new_bonds_angstrom": {"Al81–F293": 1.86, "Al88–F293": 1.84}, "largest_move_of_a_host_atom_angstrom": {"within 5 Å": 0.25, "beyond": 0.13}, "hirshfeld_spins": {"Ga89": 0.25, "Ga48": 0.19, "F293": 0.09, "N44": 0.07}, "hyperfine_couplings_MHz": [{"atom": "F293", "isotope": "F-19", "isotropic": 1235.6, "principal_values": [1132.0, 1140.5, 1434.4]}, {"atom": "Ga89", "isotope": "Ga-69", "isotropic": 906.5, "principal_values": [838.6, 840.8, 1040.0]}, {"atom": "Ga48", "isotope": "Ga-69", "isotropic": 557.5, "principal_values": [507.0, 508.3, 657.2]}, {"atom": "N44", "isotope": "N-14", "isotropic": 23.8, "principal_values": [20.3, 20.4, 30.7]}], "localised_orbitals": [{"eV": 1.67, "spin": "up", "filling": 1.0, "share_on_the_near_atoms": 0.65, "largest_shares": {"Ga89": 0.22, "Ga48": 0.17, "F293": 0.12, "N44": 0.07}}, {"eV": 3.21, "spin": "down", "filling": 0.0, "share_on_the_near_atoms": 0.62, "largest_shares": {"Ga89": 0.2, "Ga48": 0.16, "F293": 0.11, "N44": 0.06}}], "included_correction_for_periodic_images_eV": 0.12}, {"charge": "0", "net_spin_moment_mu_B": 0, "atoms": [{"atom": "F293", "bonds_angstrom": {"Al88": 1.786, "Al81": 1.801}, "bond_angles_degrees": [160.6], "iao_charge": -0.48}], "new_bonds_angstrom": {"Ga48–Ga89": 2.7, "Al81–F293": 1.8, "Al88–F293": 1.79}, "largest_move_of_a_host_atom_angstrom": {"within 5 Å": 0.29, "beyond": 0.13}, "localised_orbitals": [{"eV": 1.36, "spin": "both", "filling": 1.0, "share_on_the_near_atoms": 0.64, "largest_shares": {"Ga89": 0.22, "Ga48": 0.2, "N44": 0.08, "F293": 0.08}}], "included_correction_for_periodic_images_eV": 0.0}], "higher_forms_with_the_passivant": {"charge +1": {"r²SCAN": [{"eV_higher": 0.98, "net_spin_moment_mu_B": 1, "new_bonds_angstrom": {"Ga21–Ga48": 2.72, "N36–Al81": 2.07, "Al81–F293": 2.14, "Al88–F293": 1.85}, "broken_bonds_angstrom": {"Ga21–N36": 3.07}}]}, "charge 0": {"r²SCAN": [{"eV_higher": 0.84, "net_spin_moment_mu_B": 0, "new_bonds_angstrom": {"Ga48–Al81": 2.74, "Al88–F293": 1.74, "Ga89–F293": 1.95}}, {"eV_higher": 0.94, "net_spin_moment_mu_B": 0, "new_bonds_angstrom": {"Ga48–Al88": 2.75, "Al81–F293": 1.75, "Ga89–F293": 1.94}}]}}, "run_times": ["r²SCAN relaxation in our DFT code, 52 runs (291 to 293 atoms): 58 to 1,235 s each on 16 vCPUs (AMD EPYC, AMD EPYC 9755, Intel Xeon, Intel Xeon 6975P-C, Intel Xeon Platinum 8259CL).", "search of the defect's forms with the learned potential PET-MAD, 6 runs (291 to 293 atoms): 234 to 618 s each on 16 vCPUs (AMD EPYC).", "r²SCAN single point with a search for lower states in our DFT code, 7 runs (291 to 293 atoms): 137 to 864 s each on 16 vCPUs (AMD EPYC, Intel Xeon, Intel Xeon 6975P-C).", "r²SCAN rough single points on the proposed forms in our DFT code, 14 runs (291 to 293 atoms): 57 to 228 s each on 16 vCPUs (AMD EPYC, AMD EPYC 9755, Intel Xeon, Intel Xeon 6975P-C).", "relaxations with a learned potential, and not DFT, 18 runs (291 to 293 atoms): 6 to 15 s each on one shared H100.", "HSE06 relaxation in our DFT code, 10 runs (291 to 293 atoms): 284 to 1,386 s each on 16 vCPUs (AMD EPYC, Intel Xeon, Intel Xeon 6975P-C).", "HSE06 single point with a search for lower states in our DFT code (292 atoms): 37 s on one H200.", "HSE06 relaxation in our DFT code, 5 runs (291 to 293 atoms): 379 to 1,050 s each on 32 vCPUs (AMD EPYC, Intel Xeon).", "HSE06 single point with a search for lower states in our DFT code, 8 runs (291 to 293 atoms): 728 to 3,344 s each on 32 vCPUs (AMD EPYC, AMD EPYC 9755, Intel Xeon).", "HISS single point with a search for lower states in our DFT code, 3 runs (291 atoms): 845 to 1,072 s each on 32 vCPUs (AMD EPYC, AMD EPYC 9755).", "HISS single point with a search for lower states in our DFT code (292 atoms): 59 s on one H200.", "TASK single point with a search for lower states in our DFT code, 4 runs (291 to 292 atoms): 134 to 499 s each on 16 vCPUs (AMD EPYC, AMD EPYC 9755, Intel Xeon).", "r²SCAN relaxation in our DFT code, 15 runs (292 atoms): 12 to 23 s each on one H100.", "r²SCAN single point with a search for lower states in our DFT code, 3 runs (292 atoms): 12 to 22 s each on one H100.", "HSE06 relaxation in our DFT code, 3 runs (292 atoms): 17 to 24 s each on one H100.", "HSE06 single point with a search for lower states in our DFT code, 3 runs (292 atoms): 36 to 71 s each on one H100.", "HISS single point with a search for lower states in our DFT code, 3 runs (292 atoms): 50 to 90 s each on one H100.", "TASK single point with a search for lower states in our DFT code, 3 runs (292 atoms): 13 to 24 s each on one H100."]}